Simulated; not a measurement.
{"formula": "Y13Mg2", "space_group": "P-1", "property": "electric field gradients and quadrupole couplings", "method": {"name": "r²SCAN", "program": "dft", "known_error": "In our tests on 74 crystals, none a known magnet or with a U, 83 quadrupole couplings lay typically 10% from the measured ones, but small ones can be far off, and in four salts with nearly degenerate d orbitals Fe's Mössbauer splittings were mostly 1.6 to 3 times too large."}, "notes": ["The gradients are for atoms at rest. Vzz is the tensor's principal value of largest size. A coupling is the size of eQVzz/h, for the isotope's tabulated quadrupole moment Q (Stone, IAEA, INDC(NDS)-0833, 2021). A site's number counts its element's sites in the structure's order.", "The gradients are those of the magnetic state, whose order, uneven filling of the orbitals or slight distortion can give a site a gradient or an asymmetry that the structure's symmetry forbids. Where it makes a site's atoms differ, the largest is given. An NQR line leaves out the hyperfine field of that order, which would split it.", "The remaining notes are on the crystal's structure and ground state.", "r²SCAN can give a metal moments that are too large, or that the real one lacks, and can choose the wrong order."], "caution": "Some of these results are doubtful; see the notes after them.", "structure": {"cell": {"a": 6.752, "b": 8.717, "c": 9.134, "alpha": 65.23, "beta": 80.47, "gamma": 82.88}, "sites": [["Y", "1a", 0, 0, 0], ["Y", "2i", 0.13, 0.4748, 0.7469], ["Y", "2i", 0.1895, 0.2304, 0.1589], ["Y", "2i", 0.2517, 0.9428, 0.5756], ["Y", "2i", 0.3084, 0.6643, 0.9731], ["Y", "2i", 0.3654, 0.414, 0.3928], ["Y", "2i", 0.4934, 0.1371, 0.7945], ["Mg", "2i", 0.059, 0.7589, 0.3844]], "relaxed_in": "r²SCAN", "starting_structure": "a calculated one from the Alexandria database"}, "values": {"sites": {"Y1": {"Vzz_1e21_V_per_m2": -2.82, "asymmetry": 0.35}, "Y2": {"Vzz_1e21_V_per_m2": 2.67, "asymmetry": 0.2}, "Y3": {"Vzz_1e21_V_per_m2": -1.55, "asymmetry": 0.9}, "Y4": {"Vzz_1e21_V_per_m2": 1.54, "asymmetry": 0.58}, "Y5": {"Vzz_1e21_V_per_m2": -1.16, "asymmetry": 0.03}, "Y6": {"Vzz_1e21_V_per_m2": -0.77, "asymmetry": 0.66}, "Y7": {"Vzz_1e21_V_per_m2": 2.1, "asymmetry": 0.32}, "Mg": {"Vzz_1e21_V_per_m2": 0.35, "asymmetry": 0.98, "isotope": "25Mg", "quadrupole_coupling_size_MHz": 1.68, "highest_NQR_line_MHz": 0.445}}}, "ground_state": {"method": "r²SCAN", "program": "dft", "energy_above_hull_meV_per_atom": 56, "magnetic_order": "antiferromagnetic"}, "notes_on_the_results": {"notes": ["At Y1, Y2, Y3, Y4, Y5, Y6 and Y7, a coarser mesh of k-points may change the gradient by up to a quarter, or by 0.04 × 10²¹ V/m² where it is small.", "Where the asymmetry is near 1, Vzz's sign and axis say little.", "The remaining notes are on the crystal's structure and ground state.", "Against the structure on which the magnetic orders were first compared, the lowest one's relaxation strains the crystal by up to 1.4% and shifts atoms by up to 0.10 Å."]}, "run_times": {"this_property": ["r²SCAN single point with electric field gradients, 2 runs (30 atoms, spin-polarised): 3.8 min (60 k-points) and 6.5 min (120 k-points) on 16 vCPUs (AMD EPYC)."]}}